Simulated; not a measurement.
{"material": "amorphous SiO₂/largely crystalline HfO₂ with an oxide layer of 50% Be and 50% Ho, at 10.9×10¹⁴ cations/cm²", "family": "thinner and thicker dipole layers between amorphous silica and largely crystalline hafnia", "design": {"dopant": "Ho", "codopant": "Be", "share": 50, "cations": 12}, "added_cations_1e14_per_cm2": {"Be": 5.44, "Ho": 5.44}, "method": "Learned potentials made this structure. NEP89 quenched the two films, and PET-MAD relaxed them, and then, with every mass set to 25 u, melted the middle of the stack at 5000 K, held it at 3200 K for 4.5 ps, cooled it to 1400 K in 9 ps and then to 100 K, and relaxed it. r²SCAN in our DFT code at 500 eV (PAW, Γ point, dipole correction) then relaxed it for up to 12 steps, towards 0.12 eV/Å. Atoms tagged 0 stayed where the potentials put them, and those tagged 2 moved as one body. The undoped stacks' and crystalline oxides' values were calculated beforehand in our DFT code, with the same PAW files. A threshold shift is the vacuum step of a blank, which is the same stack with a layer of HfO₂, less this stack's. The learned potential is poor for open 4f shells, so it melted Y in place of Ho, and only the DFT relaxation tells the two apart. There Ho is trivalent, with its 4f electrons held in the core, so their levels are left out of the gap. The blank's layer has as many cations as this one. What HSE06 adds to the blank is taken from a blank with eight. No cell was tested for whether bonds still join the silica to the hafnia.", "check_against_measurements": "At this dose the method failed its check. With La, Al and Y, mean shifts from the blank were 0.37 V off, where predicting no shift gives 0.29, though the three came out in the measured order. From the stack with no layer, which wasn't the check's zero, they were 0.20 V off. The measured values were interpolated or scaled from other doses, and the other elements and quantities are unchecked at this one. No measured shift was compared for Be. No measured shift was compared for Ho.", "limits": "There is no silicon channel, gate metal or fixed charge, and the layer was put at the interface by hand. The potentials have no explicit long-range electrostatics. PET-MAD's energies favour large dipoles more than r²SCAN's do, so it probably exaggerates differences between layers. The slab's free faces can set its gap. The melt's height is fixed by an assumed volume for each oxide, which the added thickness mostly repeats.", "note": "This is one small glass. Its step scatters from glass to glass by 0.6 to 1.2 V, depending on the layer, so only the mean of many is a prediction. A state's shares are as our DFT code divides it among the atoms, and another division would give other shares.", "caution": "Some of these results are doubtful; see the notes after them.", "zero_of_the_shifts": "The blank only adds HfO₂ to HfO₂, which should shift nothing, yet its vacuum step lies 0.41 ± 0.05 V from that of the stack with no layer, for an unknown cause. So the zero of these shifts is unsure by about that much, and those from the blank were mostly more negative than the measured ones. This layer's mean shift is negative from the blank and positive from the stack with no layer, so the calculation doesn't show which way it moves a threshold.", "threshold_shift_of_all_cells_V": {"mean": -0.375, "standard_error": 0.075, "cells": 128, "mean_from_the_stack_with_no_layer": 0.035}, "r2SCAN": {"vacuum_step_hafnia_less_silica_eV": 0.277, "slab_gap_eV": 3.354, "highest_filled_state_shares": {"Si": 0.0, "O": 0.94, "Hf": 0.06, "Ho": 0.0, "Be": 0.0}, "lowest_empty_state_shares": {"Si": 0.05, "O": 0.47, "Hf": 0.46, "Ho": 0.01, "Be": 0.0}, "threshold_shift_V": -0.919, "largest_force_left_eV_per_angstrom": 1.473, "dopants": {"Be": {"effective_coordination_number": 2.96, "oxygen_bond_angstrom": 1.544, "share_of_its_oxygens_on_Si": 0.38, "share_of_its_oxygens_on_Hf": 0.44}, "Ho": {"effective_coordination_number": 5.29, "oxygen_bond_angstrom": 2.229, "share_of_its_oxygens_on_Si": 0.35, "share_of_its_oxygens_on_Hf": 0.61}}, "Si_O_Si_bridges": 41, "oxygens_on_one_Si": 14, "O_O_bonds": 0}, "structure_from_the_learned_potentials": {"cell_angstrom": [10.5, 10.5, 30.0], "elements": "Si Si O O Si O Si O Si Si O O O O O O Si O O Si O O Si O O O O O Si O O O O Si O O Si Si O O Si O Si Si O O Si Si O O O O O O Si O O O O O O O Si O O Si O Si Si O O Si O O O O O O Hf O Hf O O O Hf O O O O O O O Hf O O Hf O O O Hf O Hf Hf Hf Hf O Hf O Hf Hf O Hf O O O O O Hf O O Hf Hf O O Hf Hf O O O O O O O O O Hf Hf O O O Hf O Hf Hf Ho O O O Be Be Be Ho O O O O Be Ho Ho O O O O O O Be Be Ho Ho O O", "tags": "010100001110000111011110010011111110011000011100010101100011100111101110222111122111211111221222111121221221211221212112212121111211122211211112111111111111111111111111111", "positions_angstrom": [[4.026, 0.804, 6.362], [8.115, 2.912, 12.304], [7.85, 9.579, 5.516], [7.304, 6.772, 10.304], [6.425, 9.243, 6.274], [7.815, 1.216, 8.73], [9.622, 6.257, 6.191], [5.628, 2.714, 9.01], [4.362, 8.278, 10.658], [3.225, 3.241, 11.855], [0.879, 5.676, 12.239], [0.784, 2.546, 5.671], [5.471, 4.987, 5.723], [0.204, 5.222, 5.491], [9.85, 6.064, 7.81], [5.068, 7.746, 9.282], [6.813, 1.939, 9.845], [4.101, 9.871, 10.85], [6.724, 6.075, 7.783], [6.122, 6.475, 9.236], [0.119, 4.435, 10.041], [3.434, 3.546, 10.282], [0.388, 4.271, 11.628], [9.876, 7.841, 5.844], [8.093, 5.905, 5.682], [2.878, 7.649, 10.842], [2.8, 4.302, 5.611], [1.184, 4.244, 7.684], [7.024, 7.178, 11.864], [6.26, 0.815, 10.825], [1.427, 6.558, 9.079], [2.203, 1.16, 10.19], [7.403, 3.382, 13.662], [4.642, 3.952, 9.292], [5.365, 5.227, 9.945], [3.598, 0.368, 7.896], [8.024, 10.09, 8.64], [1.572, 7.978, 9.87], [6.834, 6.129, 13.056], [4.524, 2.376, 6.206], [1.084, 0.961, 5.974], [5.212, 10.276, 5.89], [9.383, 9.387, 6.086], [9.394, 8.922, 11.299], [8.177, 1.266, 12.486], [3.956, 4.239, 12.82], [1.238, 4.073, 6.072], [2.177, 0.593, 8.684], [4.113, 4.438, 7.863], [6.594, 9.806, 13.169], [6.049, 7.687, 5.875], [1.876, 9.392, 9.13], [2.629, 0.649, 5.494], [8.478, 9.581, 10.127], [6.02, 9.811, 14.684], [6.734, 9.429, 7.876], [9.28, 9.691, 7.691], [1.032, 0.646, 7.562], [7.523, 3.099, 10.792], [1.58, 3.213, 12.139], [2.171, 10.193, 12.667], [10.432, 10.447, 5.393], [4.257, 4.004, 6.306], [9.35, 2.948, 19.933], [9.998, 9.112, 17.464], [2.988, 0.379, 11.434], [10.021, 9.965, 12.429], [0.467, 5.274, 8.704], [1.099, 5.938, 13.863], [8.373, 8.02, 12.17], [3.658, 1.673, 12.216], [6.55, 6.152, 6.189], [5.501, 9.891, 23.795], [7.967, 8.472, 22.452], [2.951, 10.014, 23.908], [4.141, 9.982, 19.49], [3.804, 4.746, 18.001], [0.2, 1.265, 21.882], [2.674, 3.068, 18.592], [10.474, 10.042, 23.951], [9.803, 1.468, 23.598], [3.996, 3.156, 20.151], [0.204, 8.337, 21.83], [4.102, 6.726, 19.677], [9.57, 4.805, 23.465], [9.435, 0.949, 14.739], [0.625, 9.096, 14.707], [6.484, 3.229, 19.695], [8.395, 6.824, 16.449], [0.189, 4.927, 21.812], [3.062, 6.672, 23.836], [7.991, 4.62, 22.281], [5.254, 1.46, 19.519], [0.566, 3.131, 23.745], [8.436, 6.497, 23.926], [6.722, 10.076, 22.225], [6.668, 1.357, 17.98], [1.671, 1.895, 14.866], [5.391, 5.065, 21.827], [2.497, 6.408, 18.357], [5.531, 1.416, 21.989], [5.312, 8.356, 19.732], [4.206, 8.354, 23.347], [1.896, 3.127, 22.219], [10.103, 7.767, 15.924], [2.719, 8.381, 21.932], [1.607, 10.078, 22.302], [7.797, 3.515, 16.388], [4.258, 1.168, 23.599], [0.032, 1.348, 19.672], [1.343, 6.537, 20.123], [9.628, 8.147, 23.503], [0.376, 6.557, 23.807], [6.757, 6.527, 20.295], [2.796, 4.919, 21.992], [6.582, 10.22, 20.176], [5.784, 1.858, 24.607], [5.2, 4.861, 19.767], [9.452, 10.091, 19.832], [8.653, 3.077, 24.307], [6.932, 6.446, 22.409], [10.412, 4.847, 19.73], [8.042, 0.987, 22.877], [1.345, 3.069, 20.236], [4.325, 5.055, 23.501], [7.757, 6.553, 18.415], [8.847, 4.827, 18.438], [2.048, 8.483, 18.583], [6.154, 5.423, 17.974], [3.482, 3.132, 23.67], [1.503, 10.222, 20.22], [6.655, 8.271, 18.266], [2.564, 10.066, 16.146], [5.554, 6.884, 23.783], [2.736, 1.263, 22.078], [1.689, 6.582, 22.238], [7.992, 2.974, 18.347], [5.454, 8.371, 21.73], [6.014, 4.41, 24.287], [4.027, 1.768, 18.009], [2.85, 8.17, 15.74], [3.952, 7.066, 16.939], [0.215, 8.519, 19.581], [6.843, 2.925, 23.367], [4.601, 6.105, 13.586], [0.196, 8.158, 10.74], [4.636, 8.878, 14.732], [10.144, 6.448, 14.362], [6.873, 0.363, 12.122], [4.936, 5.668, 16.927], [2.664, 9.703, 19.297], [0.473, 0.58, 16.314], [5.45, 5.49, 15.417], [1.302, 7.044, 16.611], [9.448, 6.972, 19.508], [2.444, 6.923, 14.055], [9.243, 0.514, 13.328], [3.388, 0.708, 14.552], [7.473, 1.699, 15.37], [9.26, 1.393, 17.776], [5.474, 0.898, 14.835], [7.191, 9.808, 15.803], [1.263, 4.727, 18.26], [5.391, 7.714, 11.829], [1.427, 4.559, 14.589], [0.827, 9.632, 13.279], [1.449, 3.172, 14.199], [7.598, 5.221, 15.046], [7.896, 10.068, 18.154], [1.312, 1.565, 18.123], [9.593, 3.61, 12.313]]}, "structure_after_r2SCAN": {"cell_angstrom": [10.5, 10.5, 30.0], "elements": "Si Si O O Si O Si O Si Si O O O O O O Si O O Si O O Si O O O O O Si O O O O Si O O Si Si O O Si O Si Si O O Si Si O O O O O O Si O O O O O O O Si O O Si O Si Si O O Si O O O O O O Hf O Hf O O O Hf O O O O O O O Hf O O Hf O O O Hf O Hf Hf Hf Hf O Hf O Hf Hf O Hf O O O O O Hf O O Hf Hf O O Hf Hf O O O O O O O O O Hf Hf O O O Hf O Hf Hf Ho O O O Be Be Be Ho O O O O Be Ho Ho O O O O O O Be Be Ho Ho O O", "tags": "010100001110000111011110010011111110011000011100010101100011100111101110222111122111211111221222111121221221211221212112212121111211122211211112111111111111111111111111111", "positions_angstrom": [[4.026, 0.804, 6.362], [8.104, 3.098, 12.227], [7.85, 9.579, 5.516], [7.271, 6.909, 10.23], [6.425, 9.243, 6.274], [7.815, 1.216, 8.73], [9.622, 6.257, 6.191], [5.628, 2.714, 9.01], [4.35, 8.374, 10.548], [3.209, 3.242, 11.831], [0.981, 5.787, 12.026], [0.784, 2.546, 5.671], [5.471, 4.987, 5.723], [0.204, 5.222, 5.491], [9.85, 6.064, 7.81], [5.006, 7.759, 9.178], [6.835, 1.979, 9.823], [4.109, 9.957, 10.731], [6.724, 6.075, 7.783], [6.089, 6.516, 9.207], [0.114, 4.393, 9.997], [3.417, 3.581, 10.267], [0.399, 4.355, 11.585], [9.876, 7.841, 5.844], [8.093, 5.905, 5.682], [2.901, 7.69, 10.794], [2.8, 4.302, 5.611], [1.184, 4.244, 7.684], [7.019, 7.341, 11.792], [6.256, 0.891, 10.816], [1.424, 6.56, 9.075], [2.197, 1.183, 10.175], [7.345, 3.608, 13.534], [4.649, 3.961, 9.292], [5.367, 5.252, 9.94], [3.598, 0.368, 7.896], [8.024, 10.09, 8.64], [1.584, 7.994, 9.84], [6.756, 6.254, 12.925], [4.524, 2.376, 6.206], [1.084, 0.961, 5.974], [5.212, 10.276, 5.89], [9.383, 9.387, 6.086], [9.422, 8.964, 11.265], [8.16, 1.443, 12.439], [3.923, 4.253, 12.796], [1.238, 4.073, 6.072], [2.177, 0.593, 8.684], [4.113, 4.438, 7.863], [6.757, 9.741, 12.986], [6.049, 7.687, 5.875], [1.89, 9.391, 9.078], [2.629, 0.649, 5.494], [8.46, 9.606, 10.124], [6.151, 10.11, 14.441], [6.734, 9.429, 7.876], [9.28, 9.691, 7.691], [1.032, 0.646, 7.562], [7.565, 3.188, 10.686], [1.561, 3.285, 12.174], [2.197, 10.221, 12.588], [10.432, 10.447, 5.393], [4.257, 4.004, 6.306], [9.328, 3.31, 19.639], [9.972, 9.431, 17.204], [3.029, 0.433, 11.437], [10.018, 10.072, 12.338], [0.467, 5.274, 8.704], [1.154, 6.207, 13.626], [8.463, 7.993, 12.111], [3.684, 1.725, 12.214], [6.55, 6.152, 6.189], [5.441, 10.303, 23.427], [7.907, 8.884, 22.084], [2.892, 10.426, 23.54], [4.078, 10.443, 18.999], [3.761, 5.165, 17.652], [0.158, 1.685, 21.522], [2.591, 3.468, 18.145], [10.414, 10.454, 23.583], [9.743, 1.88, 23.23], [3.946, 3.445, 19.642], [0.151, 8.725, 21.471], [4.076, 7.112, 19.331], [9.51, 5.217, 23.097], [9.603, 1.242, 14.502], [0.732, 9.411, 14.627], [6.411, 3.587, 19.317], [8.363, 7.09, 16.124], [0.141, 5.328, 21.452], [3.003, 7.084, 23.468], [7.931, 5.032, 21.913], [5.197, 1.837, 18.99], [0.507, 3.543, 23.376], [8.376, 6.91, 23.558], [6.663, 10.488, 21.857], [6.67, 1.709, 17.557], [1.805, 2.241, 14.79], [5.333, 5.428, 21.446], [2.451, 6.804, 18.013], [5.471, 1.828, 21.621], [5.223, 8.798, 19.341], [4.146, 8.766, 22.978], [1.836, 3.539, 21.851], [10.095, 8.053, 15.684], [2.659, 8.793, 21.564], [1.548, 10.49, 21.934], [7.832, 3.837, 16.155], [4.198, 1.58, 23.231], [-0.001, 1.711, 19.356], [1.291, 6.898, 19.757], [9.568, 8.559, 23.135], [0.316, 6.969, 23.439], [6.691, 6.904, 19.937], [2.736, 5.331, 21.623], [6.506, 10.642, 19.778], [5.724, 2.27, 24.239], [5.15, 5.242, 19.392], [9.414, 10.474, 19.54], [8.594, 3.489, 23.939], [6.872, 6.858, 22.04], [10.39, 5.221, 19.391], [7.982, 1.4, 22.509], [1.32, 3.5, 19.85], [4.266, 5.467, 23.132], [7.71, 6.937, 18.115], [8.784, 5.198, 18.18], [2.019, 8.854, 18.298], [6.12, 5.798, 17.591], [3.422, 3.544, 23.301], [1.463, 10.623, 19.867], [6.623, 8.656, 17.942], [2.6, 10.411, 16.097], [5.495, 7.296, 23.414], [2.676, 1.675, 21.709], [1.63, 6.994, 21.87], [7.988, 3.332, 18.085], [5.38, 8.803, 21.338], [5.954, 4.822, 23.918], [4.044, 2.261, 17.315], [2.856, 8.594, 15.397], [3.926, 7.487, 16.628], [0.165, 8.903, 19.241], [6.783, 3.337, 22.999], [4.515, 6.19, 13.267], [0.217, 8.212, 10.696], [4.638, 9.459, 14.636], [10.273, 6.924, 14.002], [6.904, 0.476, 12.094], [4.824, 6.05, 16.626], [2.584, 10.153, 18.877], [0.535, 0.838, 16.065], [5.257, 5.739, 15.147], [1.307, 7.373, 16.33], [9.402, 7.361, 19.179], [2.513, 7.162, 13.784], [9.312, 0.716, 13.152], [3.711, 1.314, 14.984], [7.676, 1.964, 15.202], [9.266, 1.738, 17.469], [5.818, 1.247, 14.308], [7.282, 10.134, 15.603], [1.218, 5.09, 17.878], [5.38, 7.848, 11.718], [1.36, 4.842, 14.425], [0.866, 9.833, 13.174], [1.498, 3.444, 13.993], [7.388, 5.478, 14.915], [7.897, 10.423, 17.886], [1.361, 1.874, 17.834], [9.58, 3.787, 12.29]]}, "notes_on_the_results": {"known_limit": "Where our DFT code holds a lanthanide's 4f shell in the core, it uses pslibrary's PAW files with an added f projector. That projector was set by agreement with VASP, so a repeat in VASP isn't wholly independent. "}, "run_times": ["melt and quench of 2 cells with the learned potential PET-MAD, 64 runs (171 atoms): 2,297 to 5,352 s each on 4 vCPUs (AMD EPYC, Intel Xeon).", "r²SCAN relaxation in our DFT code, 128 runs (171 atoms): 134 to 730 s each on 16 vCPUs (AMD EPYC, Intel Xeon).", "HSE06 single point in our DFT code, 4 runs (171 atoms): 404 to 484 s each on 16 vCPUs (AMD EPYC)."]}